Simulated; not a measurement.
{"formula": "Nb6FeNi", "space_group": "Pm-3", "property": "Bader charges", "method": {"name": "r²SCAN, with Bader's analysis of the density", "program": "our DFT code", "known_error": "In our tests on over 100 crystals, our DFT code's and VASP's mean charges of an element differed by 0.01 e in the median, and by about 0.3 e at most, in perchlorates, where our DFT code's match a calculation with all the electrons."}, "notes": ["A Bader charge is not an oxidation state: in a salt it's usually smaller, and in an alloy it also counts how the atoms share the space.", "Our own script averages the atoms' charges, and gives any maximum of the density on a bond between two like atoms of a non-metal or metalloid to those atoms.", "Electrons between the atoms, as in an electride, count as an atom's unless the density has a maximum there.", "The remaining notes are on the crystal's structure and ground state.", "r²SCAN puts the magnetic metals Cr, Fe and Co too low in energy beside many of their compounds, so one that has been made can seem unstable, most of all where that element is among its competing phases.", "r²SCAN can give a metal moments that are too large, or that the real one lacks, and can choose the wrong order."], "structure": {"cell": {"a": 5.088}, "sites": [["Nb", "6f", 0.2491, 0, 0.5], ["Fe", "1a", 0, 0, 0], ["Ni", "1b", 0.5, 0.5, 0.5]], "relaxed_in": "r²SCAN", "starting_structure": "a guess, made by putting other elements into another crystal's structure, and relaxing or resizing it with learned potentials"}, "values": {"mean_charges_e": {"Nb": 0.36, "Fe": -0.94, "Ni": -1.21}, "mean_basin_volumes_Å3": {"Nb": 16.4, "Fe": 16.4, "Ni": 16.7}}, "ground_state": {"method": "r²SCAN", "program": "our DFT code", "energy_above_hull_meV_per_atom": 56, "magnetic_order": "antiferromagnetic"}, "run_times": {"this_property": ["Our DFT code, r²SCAN single point with Bader charges (16 atoms, 7×7×7 k-mesh, spin-polarised): 21 s on 16 vCPUs (AMD EPYC)."]}}